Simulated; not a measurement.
{"fragment": "H", "formula": "H", "covered_by": "dmpd*, 2 in the cell, or 1.3 a nm²", "abbreviations": {"dmpd": "2,4-dimethylpentadienyl, C7H11"}, "face": "Ru(0001)", "about": "Part of a network of reactions for the thermal atomic layer deposition of Ru on itself. The slab was cut from the crystal at rev-vdW-DF2's lattice (a = 2.711, c = 4.276 Å), and is 6.4 Å thick, with its lowest 50% of atoms held. In rev-vdW-DF2's tests of this slab with Cl, CO and an adatom, a finer k-mesh than the energies' moved an energy of adsorption by up to 0.01 eV (0.5%), a wider cell (where the site was the same) by 0.01 eV (0.6%), and more held layers by 0.07 eV (3.3%), where the percentages are of those energies' mean size.", "method": "Plane-wave PAW DFT in our DFT code. rev-vdW-DF2 made the structures and vibrations, from starts that learned potentials proposed, and r²SCAN+rVV10, optB88-vdW and RPBE are single points on those structures. optB88-vdW is close kin to rev-vdW-DF2, so their agreement shows little. RPBE has no dispersion, so it binds large fragments too weakly, to the slab and to each other. A star marks what is adsorbed. Energies are electronic, with no zero-point energy unless they say so. PET-MAD ran with D3 dispersion. The slab is Ru100, with its lowest 50 atoms held, in a cell of 1.59 nm² by 25 Å, with a dipole correction. Its k-mesh is 2×2 shifted for structures and 3×3 shifted for energies, which are extrapolated from a Gaussian smearing of 0.2 eV. Each energy had a search for lower electronic states. rev-vdW-DF2's also tested for a magnet, and the other methods have spin only where it found one. In a bond or a structure the slab's atoms are marked (s) and the layer's (l), and z is from the slab's highest atom under the layer alone. Atoms count as bonded within 1.22 times the sum of their covalent radii plus 0.1 Å, and hollows of different stacking aren't told apart. Wavenumbers are with the slab held still, so by the reduced mass the stretch of a bond to one of its atoms is too low, by up to about half where that atom is much the lighter. The layer is held still too, so the stretch of a heavy atom's bond to one of its light atoms can be several times too low. The layer's copies are spectators, and whatever the equation names is added to them. Every structure has that same count, which stay whole on the slab but are arranged anew, and its energy is taken against the layer alone, as its own search arranged it, which needn't be the lowest way. What is added can squeeze the spectators into the rest of a small cell, which can cost more than on a wide face at this coverage. Only a metal atom that is added, bare or in a complex, may bond to spectators, and not if one of its ligands is their like. Any other bond to one counts as another species, and so as another step. Whether such a layer would form, or last at a process's temperature, isn't tested here.", "the_layer_alone_in_rev-vdW-DF2": {"copies_by_their_bonds": {"C to 1 Ru (×3); C to 3 Ru (×2); H to 1 Ru": 2}}, "known_errors": ["Against 9 binding energies of H, O and small molecules on Ru, Rh and Ir, derived from measurements, the mean absolute error was 0.33 eV (29% of the mean size) in rev-vdW-DF2, 0.49 (43%) in r²SCAN+rVV10, 0.33 (29%) in optB88-vdW and 0.29 (25%) in RPBE. In rev-vdW-DF2, all of them were too strong. RPBE's error is mostly that of NH₃ and two alkanes, which it binds too weakly or not at all. In rev-vdW-DF2, 7 differences between them of over 0.2 eV (0.61 on average) were 25% off, and 100% had the right sign. So rev-vdW-DF2 missed our pass mark (0.2 eV and 25%, with differences under 50% off and 85% right in sign). Trends between faces are barely tested. No measured case had a halogen, a precursor or a large ligand, or was on Mo or a compound.", "That check is of clean faces. Among spectators only two values were checked, water's binding among O on Ru and CO's barrier to burning among O on Rh (with 0.44 of a layer, against the measured 0.5), and the mean absolute error was 0.18 eV (20% of the mean size) in rev-vdW-DF2, 0.33 (37%) in r²SCAN+rVV10, 0.18 (21%) in optB88-vdW and 0.27 (30%) in RPBE. These are too few for a pass.", "A lower arrangement may exist. A fragment that is no step's reactant has seldom had such a start.", "Of 161 random states and tops on covered faces, a search twice as long from another seed found one lower by over 0.1 eV for 29 (18%), by 1.12 eV at most, and only a higher one for 25. It found one for 1 of the 2 that had none.", "In 14 random cases with no spin in the narrower cells, VASP's r²SCAN+rVV10 gave the saddles' heights over their two ends within 0.008 eV of this program's on average (1.0% of their mean size), and 0.04 eV at worst."], "search": "The learned potential PET-MAD relaxed 56 starts, and then 32 changes to the lowest. Another learned potential relaxed the lowest again. DFT relaxed 4 of the proposed structures.", "reaction": "0.5 H2(g) → H*", "its_energy_eV": {"covered": {"rev-vdW-DF2": -0.57, "r²SCAN+rVV10": -0.67, "optB88-vdW": -0.5, "RPBE": -0.41, "range": "0.26 eV, 48% of their mean size (0.17 eV without RPBE)", "signs": "agree"}, "clean": {"rev-vdW-DF2": -0.62, "r²SCAN+rVV10": -0.73, "optB88-vdW": -0.56, "RPBE": -0.47}}, "rise_from_the_clean_face_eV": {"rev-vdW-DF2": 0.05, "r²SCAN+rVV10": 0.06, "optB88-vdW": 0.05, "RPBE": 0.06, "range": "0.01 eV, of values near zero (0.01 eV without RPBE)", "signs": "agree"}, "in_rev-vdW-DF2": {"bonded": "H to 3 Ru", "bonded_on_the_clean_face": "H to 3 Ru", "bonds_to_the_slab_Å": {"H1–Ru(s)": [1.89, 1.9, 1.9]}, "bader_charge_e": -0.26, "work_function_eV": {"the_layer_alone": 3.85, "with_it": 3.85}, "wavenumbers_cm-1": "727 750 1073", "to_the_nearest_spectators_Å": ["H1–H(l) 4.04", "H1–H(l) 4.74"], "structure_Å": "H1 0.00 0.00 0.93; Ru(s) -1.38 -0.80 -0.11; Ru(s) 0.01 1.58 -0.10; Ru(s) 1.37 -0.81 -0.11; H(l) -0.01 -3.88 2.08; H(l) 3.31 -2.89 2.71"}, "notes": ["Some of the clean face's values are from a cell of another width."], "run_times": ["a search for a fragment's layers with the learned potential PET-MAD (244 atoms): 5,777 s on 16 vCPUs (AMD EPYC).", "anneals by molecular dynamics, and relaxations with a learned potential, and not DFT (136 atoms): 109 s on one shared H100.", "relaxations with a learned potential, and not DFT, 2 runs (136 to 137 atoms): 1 s each on one shared H100.", "rev-vdW-DF2 relaxation of a slab in our DFT code, 8 runs (136 to 137 atoms): 282 to 814 s each on 16 vCPUs (AMD EPYC, Intel Xeon).", "rev-vdW-DF2 single point on a slab in our DFT code, with a search for lower electronic states, 4 runs (136 to 137 atoms): 92 to 1,185 s each on 16 vCPUs (AMD EPYC, Intel Xeon).", "a search for a fragment's poses with the learned potential PET-MAD (101 atoms): 45 s on 16 vCPUs (AMD EPYC).", "a search for a fragment's poses among spectators with the learned potential PET-MAD (137 atoms): 301 s on 16 vCPUs (AMD EPYC).", "r²SCAN+rVV10 single point on a slab in our DFT code, with a search for lower electronic states, 2 runs (136 to 137 atoms): 489 to 703 s each on 16 vCPUs (AMD EPYC).", "optB88-vdW single point on a slab in our DFT code, with a search for lower electronic states, 2 runs (136 to 137 atoms): 131 to 145 s each on 16 vCPUs (AMD EPYC).", "RPBE single point on a slab in our DFT code, with a search for lower electronic states, 2 runs (136 to 137 atoms): 117 to 138 s each on 16 vCPUs (AMD EPYC, Intel Xeon).", "rev-vdW-DF2 force constants of an adsorbate by finite differences in our DFT code (137 atoms): 219 s on 16 vCPUs (AMD EPYC)."]}